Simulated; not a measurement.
{"formula": "NbSe2Cl2", "space_group": "P-1", "property": "point defect", "of": {"defect": "F on Cl's site", "site": ["Cl", "2i", 0.1594, 0.9871, 0.7836]}, "method": {"name": "DD-RSH-CAM supercell at one k-point, with the atoms held where r²SCAN+rVV10 left them after a search in PBEsol, and corrected for its size", "program": "VASP 6.6.1, with our DFT code for the band gap and the permittivities, and pydefect 0.10.1 for the correction", "known_error": "This sort of defect wasn't checked systematically, but donors' levels deeper than 0.1 eV were 0.4 eV from measured ones on average, and anion vacancies' 0.2 eV."}, "notes": ["Charges from +2 to −2 were calculated, in a supercell of 50 atoms whose images lie 10.3 Å apart. There, at one mean-value k-point, away from Γ, VASP relaxed 19 defect structures with PBEsol, and then, with r²SCAN+rVV10, the best at each charge that the defect held. A relaxation stops, often at its first step in the second functional, once it is predicted to gain under 4 meV more in the first or 8 meV in the second, and that gain is counted. One that runs out of steps may have up to 50 meV left. The size correction (after Kumagai and Oba) uses a static permittivity of 4.8 to 8.5 by axis. Of two sites it is on the one that is lowest at a charge of 0, by 0.01 eV in PBEsol. Its other charges were started only there, and on another site its levels may differ.", "VASP then ran DD-RSH-CAM on four of the defect's structures and on the perfect cell, with the atoms held. Those are the states that were stable in r²SCAN or might become so, and the hybrid hasn't tested any other charge. The valence-band top is the perfect cell's highest level, moved by r²SCAN's step from its k-point to the true top, and the gap of 2.4 eV is DD-RSH-CAM's by our DFT code. DD-RSH-CAM's share of exact exchange falls from 100% at short range to 18% at long range, which is the inverse of the crystal's electronic permittivity, and is half way between at 0.4 Å. Where a band edge is made of d levels whose shell isn't full, DD-RSH-CAM's gap can be far too wide: by 1 to 3 eV in the monoxides from MnO to NiO (Liu et al., 2020, J. Phys.: Condens. Matter 32, 015502). In our tests it is 0.7 eV too wide in TiO₂, whose shell is empty, and in LiCoO₂, whose cobalt has no moment, it is 6.5 eV where HSE06 gives 4.2.", "Each charge's spin was chosen at a k-point that splits degenerate levels, and in PBEsol unless another came close there, so a higher one may be the true one. An electron that might trap itself beside it wasn't sought. Only the nearest neighbours are listed, so longer bonds may be left out.", "The remaining notes are on the crystal's structure and ground state.", "The gap in r²SCAN+rVV10 is typically 20 to 30% too narrow, by our tests."], "caution": "Some of these results are doubtful; see the notes after them.", "values": {"host_band_gap_eV": 2.39, "stable_charges": [1, 0], "further_charges_may_be_stable": true, "transition_levels": [{"charges": "+1/0", "above_valence_band_eV": 0.4, "below_conduction_band_eV": 1.98}]}, "structure": {"cell": {"a": 6.346, "b": 6.54, "c": 7.294, "alpha": 66.94, "beta": 68.6, "gamma": 60.99}, "sites": [["Nb", "2i", 0.128, 0.2427, -0.0001], ["Se", "2i", 0.0837, 0.6048, 0.6672], ["Se", "2i", 0.2684, 0.4539, 0.1455], ["Cl", "2i", 0.1594, 0.9871, 0.7836], ["Cl", "2i", 0.4229, 0.8534, 0.2175]], "relaxed_in": "r²SCAN+rVV10", "starting_structure": "a measured one from the Crystallography Open Database"}, "ground_state": {"method": "r²SCAN+rVV10", "program": "our DFT code", "energy_above_hull_meV_per_atom": 0, "magnetic_order": "none"}, "notes_on_the_results": {"notes": ["The study in r²SCAN has these doubts. At a charge of −2 the last electron lies on the host, is repelled by the defect, and is bound by less than the conduction-band bottom moves from r²SCAN to HSE06, so that charge isn't counted. At a charge of −1, but for the move of the conduction-band bottom to HSE06's, electrons are bound hardly more deeply than in the perfect crystal, if at all, and may lie on the host. So that charge isn't counted. Whether a charge more negative than 0 is stable isn't known, since that turns on an energy that this method can't give. The hybrid ran only on its structures, so a level beside a charge of −1 isn't settled here either.", "A charge of −2 isn't counted, since in r²SCAN the last carrier at −2 lies on the host, and is repelled by the defect.", "As the Fermi level rises through the gap, the defect's charge seems to go from +1 to 0, then −2. (+1/0) lies 0.40 eV above the valence-band top and 1.98 eV below the conduction-band bottom. (0/−2) isn't settled, and came out 2.08 eV above the valence-band top and 0.31 eV below the conduction-band bottom. It takes more than one electron at once, but there the charge −1 lies 0.02 eV higher, so near that a negative U isn't shown.", "Counting from the valence-band top, the study from r²SCAN+rVV10's energies, in HSE06's gap of 1.9 eV, has (+1/0) at 0.16 eV; (0/−1) at 1.56 eV; (−1/−2) at 1.58 eV. That puts (+1/0) 1.71 eV, (0/−1) 0.31 eV and (−1/−2) 0.30 eV below HSE06's conduction-band bottom. Not all of that study's levels are settled.", "At a charge of 0, it has 2 Nb at 2.20 to 2.28 Å and 1 Cl at 2.75 Å, where Cl had 2 Nb at 2.61 Å and 1 Cl at 3.08 Å, and lies 0.5 Å off the site. At a charge of +1, with one unpaired electron and 88% of the atoms' spin on four Nb, it has 2 Nb at 2.19 to 2.24 Å and 1 Cl at 2.73 Å, where Cl had 2 Nb at 2.61 Å and 1 Cl at 3.08 Å, and lies 0.6 Å off the site. At a charge of −2, with two unpaired electrons and 89% of the atoms' spin on eight Se, it has 2 Nb at 2.23 Å and 1 Cl at 2.74 Å, where Cl had 2 Nb at 2.61 Å and 1 Cl at 3.08 Å, and lies 0.6 Å off the site.", "At a charge of +1, DD-RSH-CAM leaves a force of 1.4 eV/Å, net of any in the perfect cell, on an atom, so that state might gain up to some tenths of an eV by relaxing.", "In r²SCAN another spin lay about as low at a charge of −2. The hybrid wasn't run with that spin, so such a charge may be more stable than it seems here."]}, "run_times": {"this_property": ["Our DFT code, r²SCAN DFPT permittivity and Born charges with their ground state (10 atoms, 100 k-points, further k-points of its own for the field's response): 3.0 min on 4 vCPUs (Intel Xeon 6975P-C).", "Our DFT code, RPA@r²SCAN dielectric matrix at one q-point with its ground state (10 atoms, 4 k-points, 992 empty bands, 150 eV screening cutoff): 29 s on 16 vCPUs (AMD EPYC).", "Our DFT code, DD-RSH-CAM single point (10 atoms, 72 k-points): 4.0 min on 16 vCPUs (AMD EPYC).", "Our DFT code, DD-RSH-CAM's screened stand-in single point with band energies (10 atoms, 72 k-points, bands at 3 k-points): 5.5 min on 16 vCPUs (AMD EPYC).", "Our DFT code, r²SCAN single point, 2 runs (10 atoms): 7 s (48 k-points) and 22 s (180 k-points) on 4 vCPUs.", "Our DFT code, r²SCAN single point with band energies, 4 runs (10 atoms): from 10 s (100 k-points, bands at 4 k-points) to 38 s (48 k-points, bands at 190 k-points) on 4 vCPUs (Intel Xeon), summing to 90 s.", "Our DFT code, HSE06 single point with band energies (10 atoms, 72 k-points, bands at 3 k-points): 4.8 min on 16 vCPUs (Intel Xeon Platinum 8259CL).", "Our DFT code, r²SCAN DFPT Γ-point phonons, permittivity and Born charges with their ground state (10 atoms, 100 k-points, further k-points of its own for the field's response): 57 s on 16 vCPUs (AMD EPYC).", "pydefect, finite-size charge corrections, 22 runs: 2 to 3 s each on 4 vCPUs, summing to 48 s.", "Its runs, timed or not, include those on the perfect crystal, and the semilocal search for the defect's structures."]}}